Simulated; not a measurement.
{"material": "amorphous SiO₂/largely crystalline HfO₂ with an oxide layer of 75% Sc and 25% Ga", "family": "dipole layers between amorphous silica and largely crystalline hafnia", "design": {"dopant": "Ga", "codopant": "Sc", "share": 75}, "added_cations_1e14_per_cm2": {"Ga": 1.81, "Sc": 5.44}, "method": "Learned potentials made this structure. NEP89 quenched the two films, and PET-MAD relaxed them, and then, with every mass set to 25 u, melted the middle of the stack at 5000 K, held it at 3200 K for 4.5 ps, cooled it to 1400 K in 9 ps and then to 100 K, and relaxed it. r²SCAN at 500 eV (PAW, Γ point, dipole correction) then relaxed it for up to 12 steps, towards 0.12 eV/Å. Atoms tagged 0 stayed where the potentials put them, and those tagged 2 moved as one body. The undoped stacks' and crystalline oxides' values were calculated beforehand in the DFT code, with the same PAW files. A threshold shift is the vacuum step of a blank, which is the same stack with a layer of HfO₂, less this stack's.", "check_against_measurements": "This method missed its check: for six elements, differences between mean shifts were 0.32 V off, where 0.25 was allowed and predicting no change gives 0.44. That supports a large change's direction, and not its size. The other quantities are unchecked. No measured shift was compared for Ga. Measured with Sc alone, in other stacks: −0.05 V for a whole film of its oxide, with fixed charge taken out (Adachi et al., ECS Transactions 11(4), 157, 2007).", "limits": "There is no silicon channel, gate metal or fixed charge, and the layer was put at the interface by hand. The potentials have no explicit long-range electrostatics. PET-MAD's energies favour large dipoles more than r²SCAN's do, so it probably exaggerates differences between layers. The slab's free faces can set its gap. The melt's height is fixed by an assumed volume for each oxide, which the added thickness mostly repeats.", "note": "This is one small glass. Its step scatters from glass to glass by 0.6 to 1.2 V, depending on the layer, so only the mean of many is a prediction. A state's shares are as the DFT code divides it among the atoms, and another division would give other shares.", "zero_of_the_shifts": "The blank only adds HfO₂ to HfO₂, which should shift nothing, yet its vacuum step lies 0.26 ± 0.05 V from that of the stack with no layer, for an unknown cause. So the zero of these shifts is unsure by about that much, and those from the blank were mostly more negative than the measured ones. This layer's mean shift is negative from the blank and positive from the stack with no layer, so the calculation doesn't show which way it moves a threshold.", "threshold_shift_of_all_cells_V": {"mean": -0.206, "standard_error": 0.065, "cells": 125, "mean_from_the_stack_with_no_layer": 0.062}, "r2SCAN": {"vacuum_step_hafnia_less_silica_eV": -1.079, "slab_gap_eV": 3.955, "highest_filled_state_shares": {"Si": 0.01, "O": 0.94, "Hf": 0.02, "Sc": 0.02, "Ga": 0.01}, "lowest_empty_state_shares": {"Si": 0.03, "O": 0.4, "Hf": 0.29, "Sc": 0.22, "Ga": 0.05}, "threshold_shift_V": -1.063, "largest_force_left_eV_per_angstrom": 0.151, "dopants": {"Ga": {"effective_coordination_number": 3.9, "oxygen_bond_angstrom": 1.865, "share_of_its_oxygens_on_Si": 0.38, "share_of_its_oxygens_on_Hf": 0.38}, "Sc": {"effective_coordination_number": 4.91, "oxygen_bond_angstrom": 2.056, "share_of_its_oxygens_on_Si": 0.16, "share_of_its_oxygens_on_Hf": 0.8}}, "Si_O_Si_bridges": 41, "oxygens_on_one_Si": 14, "O_O_bonds": 0}, "structure_from_the_learned_potentials": {"cell_angstrom": [10.5, 10.5, 29.0], "elements": "Si Si O O O Si O Si Si O O Si O O Si O O O O O O Si O O Si Si Si Si O O O Si O O O O Si O Si O O O O O Si O O O Si O O Si O Si O O Si O O O Si O Si O O O O O Si O Si O Hf O Hf O O O O O O O O O Hf Hf Hf Hf O O O O O O O Hf Hf Hf O O O O O Hf Hf O O O O Hf O Hf O O O Hf O Hf Hf O Hf O O Hf O O O O Hf Hf Hf O Hf O O O O O Hf O Hf O O O O O O Sc O Sc O Sc O O O O Ga O Sc Sc Sc O O Ga", "tags": "11010011101110000100101101000010011000100000001101111100010111110011101111111111112121212122211211222122222122221212212212121221212111212111122211111111111111111111", "positions_angstrom": [[10.06, 4.226, 15.26], [5.702, 7.533, 9.644], [6.332, 1.3, 5.333], [2.899, 5.413, 12.4], [5.314, 8.679, 8.54], [4.929, 1.329, 6.186], [4.442, 2.354, 11.167], [7.576, 4.187, 10.583], [3.974, 0.88, 14.017], [9.841, 3.925, 7.06], [7.225, 2.704, 11.28], [1.316, 2.258, 16.436], [1.034, 3.664, 11.587], [1.359, 10.039, 5.579], [8.41, 9.022, 7.527], [3.289, 8.158, 5.76], [5.456, 6.79, 6.556], [5.652, 0.946, 13.887], [3.045, 9.826, 7.772], [9.927, 9.384, 7.098], [4.427, 6.659, 10.164], [8.284, 3.799, 7.521], [2.042, 1.412, 10.597], [9.988, 1.594, 11.261], [10.483, 0.13, 6.224], [9.24, 6.409, 12.15], [7.74, 1.018, 6.107], [6.879, 6.454, 7.25], [4.402, 2.863, 6.266], [0.426, 1.409, 7.095], [3.906, 10.116, 15.05], [3.821, 6.833, 6.539], [3.861, 0.31, 5.496], [4.411, 7.48, 17.836], [9.79, 7.926, 15.636], [8.003, 7.577, 6.922], [0.567, 2.962, 7.486], [3.082, 6.84, 8.017], [0.746, 2.4, 10.626], [7.867, 2.301, 7.094], [8.279, 9.181, 9.119], [9.19, 0.723, 5.353], [6.716, 6.516, 8.87], [3.444, 5.372, 5.912], [4.472, 10.071, 8.546], [1.948, 3.514, 6.912], [7.746, 9.082, 14.348], [4.203, 10.484, 10.074], [2.856, 9.693, 6.142], [0.524, 5.336, 14.622], [8.318, 1.461, 13.492], [3.376, 5.804, 9.207], [6.48, 8.262, 10.863], [9.179, 0.674, 12.358], [8.104, 3.951, 9.113], [0.556, 2.949, 9.104], [3.469, 4.04, 6.862], [10.2, 10.202, 13.171], [7.447, 10.14, 6.889], [7.905, 7.586, 17.718], [5.696, 3.209, 11.608], [3.485, 0.316, 12.556], [1.554, 5.201, 11.559], [8.549, 5.116, 11.411], [3.98, 4.497, 8.367], [5.157, 0.792, 7.72], [2.029, 5.489, 10.006], [8.12, 10.248, 11.501], [3.503, 1.012, 11.1], [7.414, 4.981, 6.826], [8.017, 8.87, 10.69], [9.002, 7.732, 11.234], [9.265, 3.809, 18.406], [9.501, 7.918, 19.994], [8.001, 6.563, 19.478], [2.52, 2.465, 20.052], [1.871, 0.76, 16.35], [5.689, 3.718, 13.17], [7.569, 10.152, 17.951], [0.247, 2.734, 15.338], [7.877, 2.369, 17.949], [9.545, 2.583, 20.036], [2.535, 9.445, 23.659], [6.076, 7.51, 19.862], [2.533, 2.761, 22.133], [2.654, 9.559, 17.005], [6.032, 8.01, 22.139], [7.048, 2.713, 14.37], [4.283, 6.607, 21.653], [5.786, 3.044, 15.951], [9.534, 9.441, 23.664], [7.782, 9.129, 21.846], [2.532, 1.385, 23.606], [8.522, 6.561, 13.583], [2.271, 0.041, 19.009], [4.285, 0.096, 23.23], [0.815, 6.959, 19.504], [7.828, 7.223, 15.37], [2.533, 6.635, 23.608], [0.783, 9.128, 21.843], [0.786, 6.608, 21.652], [6.102, 2.394, 19.961], [0.783, 3.878, 21.84], [6.033, 2.762, 22.133], [7.784, 0.094, 23.232], [2.531, 4.194, 23.66], [7.782, 6.609, 21.652], [9.763, 10.483, 16.343], [4.282, 1.358, 21.649], [7.784, 5.345, 23.232], [0.786, 1.357, 21.648], [9.533, 2.761, 22.133], [2.203, 5.572, 18.944], [6.034, 4.19, 23.662], [7.489, 4.815, 18.676], [4.283, 5.345, 23.234], [7.784, 1.357, 21.649], [5.777, 9.346, 14.306], [0.784, 5.344, 23.231], [9.534, 6.632, 23.606], [4.219, 0.92, 19.481], [4.284, 3.879, 21.845], [2.579, 7.835, 20.083], [9.533, 8.011, 22.137], [9.661, 0.073, 19.351], [4.286, 9.131, 21.842], [9.533, 1.381, 23.602], [4.305, 2.263, 18.084], [2.534, 8.011, 22.136], [6.04, 8.915, 18.225], [0.784, 0.096, 23.229], [4.406, 10.069, 17.815], [4.072, 6.512, 19.498], [4.646, 4.765, 18.749], [6.033, 9.439, 23.667], [6.426, 5.965, 15.767], [9.534, 4.192, 23.66], [5.945, 10.322, 19.802], [7.716, 1.013, 19.472], [0.643, 2.525, 17.958], [0.75, 1.212, 19.582], [6.034, 1.379, 23.6], [7.784, 3.879, 21.843], [6.03, 6.63, 23.608], [5.057, 7.572, 13.778], [9.941, 4.866, 16.79], [6.002, 8.565, 16.09], [2.917, 3.716, 18.537], [2.589, 7.846, 15.856], [4.61, 5.705, 13.114], [2.493, 3.432, 16.552], [0.885, 6.796, 15.944], [8.534, 3.933, 14.763], [3.961, 5.24, 14.933], [0.867, 8.136, 17.846], [3.321, 2.286, 14.303], [9.529, 9.712, 14.767], [0.339, 6.167, 12.012], [4.642, 6.886, 15.886], [6.051, 3.386, 18.106], [9.412, 9.232, 17.762], [9.833, 5.476, 19.438], [5.959, 4.624, 10.792], [4.028, 3.496, 15.453]]}, "structure_after_r2SCAN": {"cell_angstrom": [10.5, 10.5, 29.0], "elements": "Si Si O O O Si O Si Si O O Si O O Si O O O O O O Si O O Si Si Si Si O O O Si O O O O Si O Si O O O O O Si O O O Si O O Si O Si O O Si O O O Si O Si O O O O O Si O Si O Hf O Hf O O O O O O O O O Hf Hf Hf Hf O O O O O O O Hf Hf Hf O O O O O Hf Hf O O O O Hf O Hf O O O Hf O Hf Hf O Hf O O Hf O O O O Hf Hf Hf O Hf O O O O O Hf O Hf O O O O O O Sc O Sc O Sc O O O O Ga O Sc Sc Sc O O Ga", "tags": "11010011101110000100101101000010011000100000001101111100010111110011101111111111112121212122211211222122222122221212212212121221212111212111122211111111111111111111", "positions_angstrom": [[10.362, 4.021, 15.138], [5.734, 7.552, 9.648], [6.332, 1.3, 5.333], [3.071, 5.36, 12.318], [5.314, 8.679, 8.54], [4.929, 1.329, 6.186], [4.554, 2.329, 11.146], [7.678, 4.159, 10.611], [4.322, 0.812, 13.901], [9.841, 3.925, 7.06], [7.333, 2.71, 11.407], [1.748, 2.204, 16.275], [1.118, 3.631, 11.587], [1.359, 10.039, 5.579], [8.41, 9.022, 7.527], [3.289, 8.158, 5.76], [5.456, 6.79, 6.556], [5.971, 0.844, 13.619], [3.045, 9.826, 7.772], [9.927, 9.384, 7.098], [4.465, 6.661, 10.162], [8.284, 3.799, 7.521], [2.161, 1.437, 10.545], [10.157, 1.47, 11.291], [10.483, 0.13, 6.224], [9.39, 6.36, 12.075], [7.74, 1.018, 6.107], [6.879, 6.454, 7.25], [4.402, 2.863, 6.266], [0.426, 1.409, 7.095], [4.398, 10.068, 14.98], [3.821, 6.833, 6.539], [3.861, 0.31, 5.496], [4.999, 6.958, 17.773], [10.145, 7.591, 15.476], [8.003, 7.577, 6.922], [0.567, 2.962, 7.486], [3.082, 6.84, 8.017], [0.83, 2.372, 10.615], [7.867, 2.301, 7.094], [8.279, 9.181, 9.119], [9.19, 0.723, 5.353], [6.716, 6.516, 8.87], [3.444, 5.372, 5.912], [4.472, 10.071, 8.546], [1.948, 3.514, 6.912], [8.205, 9.094, 14.524], [4.262, 10.46, 10.078], [2.856, 9.693, 6.142], [0.86, 5.115, 14.55], [8.61, 1.327, 13.54], [3.404, 5.811, 9.205], [6.562, 8.249, 10.86], [9.462, 0.508, 12.439], [8.104, 3.951, 9.113], [0.556, 2.949, 9.104], [3.469, 4.04, 6.862], [10.536, 10.096, 13.245], [7.447, 10.14, 6.889], [8.292, 7.124, 17.636], [5.765, 3.214, 11.62], [3.596, 0.275, 12.54], [1.676, 5.156, 11.562], [8.73, 5.02, 11.394], [3.98, 4.497, 8.367], [5.157, 0.792, 7.72], [2.064, 5.469, 9.992], [8.367, 10.068, 11.617], [3.588, 1.0, 11.102], [7.414, 4.981, 6.826], [8.124, 8.79, 10.678], [9.111, 7.59, 11.049], [9.657, 3.364, 18.299], [9.937, 7.405, 19.895], [8.406, 6.078, 19.402], [3.008, 1.914, 19.952], [2.463, 0.828, 15.998], [5.798, 3.772, 13.15], [8.127, 9.659, 17.839], [0.591, 2.546, 15.215], [8.295, 1.894, 17.836], [9.955, 2.067, 19.916], [2.988, 8.905, 23.567], [6.537, 7.051, 19.824], [2.986, 2.221, 22.042], [3.071, 9.61, 16.709], [6.485, 7.47, 22.047], [7.33, 2.696, 14.138], [4.736, 6.067, 21.561], [6.156, 2.914, 15.788], [9.987, 8.902, 23.572], [8.236, 8.589, 21.754], [2.985, 0.845, 23.514], [8.644, 6.57, 13.463], [2.577, -0.342, 18.665], [4.738, -0.444, 23.139], [1.251, 6.295, 19.453], [8.129, 7.07, 15.361], [2.986, 6.096, 23.517], [1.236, 8.589, 21.751], [1.239, 6.068, 21.56], [6.492, 1.877, 19.836], [1.236, 3.339, 21.749], [6.486, 2.222, 22.042], [8.237, -0.445, 23.14], [2.984, 3.654, 23.568], [8.235, 6.069, 21.561], [10.909, 9.801, 16.487], [4.735, 0.818, 21.558], [8.237, 4.805, 23.14], [1.239, 0.817, 21.556], [9.986, 2.221, 22.041], [2.698, 4.994, 19.034], [6.488, 3.65, 23.571], [7.881, 4.354, 18.574], [4.736, 4.805, 23.142], [8.238, 0.817, 21.557], [6.252, 9.298, 14.228], [1.237, 4.805, 23.139], [9.987, 6.092, 23.514], [4.735, 0.498, 19.368], [4.737, 3.339, 21.754], [2.992, 7.331, 19.971], [9.986, 7.471, 22.046], [10.137, -0.422, 19.333], [4.74, 8.592, 21.75], [9.986, 0.841, 23.51], [4.745, 1.79, 17.906], [2.988, 7.472, 22.044], [6.494, 8.486, 18.146], [1.237, -0.444, 23.138], [4.827, 9.626, 17.767], [4.53, 6.036, 19.421], [5.108, 4.267, 18.72], [6.486, 8.899, 23.576], [6.718, 5.777, 15.528], [9.987, 3.652, 23.569], [6.449, 9.853, 19.692], [8.211, 0.531, 19.358], [1.122, 2.234, 17.844], [1.173, 0.817, 19.448], [6.488, 0.839, 23.509], [8.237, 3.339, 21.752], [6.484, 6.09, 23.517], [5.419, 7.592, 13.646], [10.158, 4.468, 16.7], [6.389, 8.354, 16.001], [3.392, 3.232, 18.458], [2.979, 7.792, 15.849], [4.8, 5.758, 12.991], [2.9, 3.388, 16.456], [1.326, 6.6, 15.802], [8.873, 3.837, 14.507], [4.164, 5.238, 14.808], [0.989, 7.155, 17.718], [3.752, 2.263, 14.148], [10.088, 9.432, 14.874], [0.494, 6.157, 12.022], [4.997, 6.786, 15.786], [6.473, 2.943, 17.978], [9.963, 8.638, 17.849], [10.203, 4.904, 19.469], [6.065, 4.608, 10.779], [4.413, 3.493, 15.285]]}, "run_times": ["melt and quench of 2 cells with the learned potential PET-MAD, 64 runs (164 atoms): 4,152 to 5,146 s each on 4 vCPUs (AMD EPYC).", "r²SCAN relaxation, 127 runs (164 atoms): 97 to 1,127 s each on 16 vCPUs (AMD EPYC, Intel Xeon).", "HSE06 single point, 4 runs (164 atoms): 407 to 981 s each on 16 vCPUs (AMD EPYC, Intel Xeon)."]}